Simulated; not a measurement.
{"formula": "Rb3Cd2F7", "space_group": "I4/mmm", "property": "Bader charges", "method": {"name": "r²SCAN, with Bader's analysis of the density", "program": "our DFT code", "known_error": "In our tests on over 100 crystals, our DFT code's and VASP's mean charges of an element differed by 0.01 e in the median, and by about 0.3 e at most, in perchlorates, where our DFT code's match a calculation with all the electrons."}, "notes": ["A Bader charge is not an oxidation state: in a salt it's usually smaller, and in an alloy it also counts how the atoms share the space.", "Our own script averages the atoms' charges, and gives any maximum of the density on a bond between two like atoms of a non-metal or metalloid to those atoms.", "The remaining notes are on the crystal's structure and ground state.", "The gap of a halide in r²SCAN is typically 25 to 35% too narrow, by our tests."], "values": {"mean_charges_e": {"Rb": 0.91, "Cd": 1.48, "F": -0.81}, "mean_basin_volumes_Å3": {"Rb": 26.1, "Cd": 13.6, "F": 16.1}}, "structure": {"cell": {"a": 4.416, "c": 22.637}, "sites": [["Rb", "2a", 0, 0, 0], ["Rb", "4e", 0, 0, 0.1844], ["Cd", "4e", 0, 0, 0.402], ["F", "2b", 0, 0, 0.5], ["F", "4e", 0, 0, 0.3048], ["F", "8g", 0, 0.5, 0.0957]], "relaxed_in": "r²SCAN", "starting_structure": "a calculated one, made by putting other elements into a structure from the Materials Project or the Crystallography Open Database and relaxing it with the learned potential PET-OMat"}, "ground_state": {"method": "r²SCAN", "program": "our DFT code", "energy_above_hull_meV_per_atom": 0, "magnetic_order": "none"}, "run_times": {"this_property": ["Our DFT code, r²SCAN single point with Bader charges (12 atoms, 243 k-points): 15 s on 4 vCPUs (Intel Xeon)."]}}